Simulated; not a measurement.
{"formula": "LaTiPt2Zn", "space_group": "I-4m2", "property": "magnetic moments under pressure", "method": {"name": "r²SCAN, from cells of slightly less and more volume with the shape and atoms relaxed, at 0 K", "program": "dft", "known_error": "In our tests of r²SCAN on three strongly magnetic metals, the net moment's fall with pressure was within 12% of the measured one in two of them, but three times too small in YFe₂, and in 29 crystals whose d ln m/d ln V was 1 or more, another meta-GGA found no magnetic order in half, and typically differed by a factor of two in the rest."}, "notes": ["The values leave out spin–orbit coupling."], "caution": "The crystal's structure or ground state is in some doubt; see the notes after the results.", "structure": {"cell": {"a": 4.067, "c": 11.988}, "sites": [["La", "2a", 0, 0, 0], ["Ti", "2c", 0, 0.5, 0.25], ["Pt", "4e", 0, 0, 0.3853], ["Zn", "2d", 0, 0.5, 0.75]], "relaxed_in": "r²SCAN", "starting_structure": "a calculated one from the Alexandria database"}, "values": {"log_moment_slope_with_log_volume": 2.83, "hydrostatic_bulk_modulus_GPa": 123}, "ground_state": {"method": "r²SCAN", "program": "dft", "energy_above_hull_meV_per_atom": 52, "magnetic_order": "ferromagnetic"}, "notes_on_the_results": {"notes": ["With 2% less and more volume (steps of 0.02 in ln V), and the shape and atoms relaxed, in the same magnetic order, the pressure changes by +2.57 and −2.35 GPa, which is a bulk modulus of 123 GPa. Each 1% of volume changes a by 0.39% and c by 0.21%.", "The integral of the spin density's size, which is 0.11 μB per atom, changes by −5.20% when squeezed and by +6.11% when stretched, so d ln m/d ln V is 2.83. The net moment changes by −0.025 and +0.030 μB per formula unit.", "The remaining notes are on the crystal's structure and ground state.", "DFT often gives a metal weak moments that the real one lacks, so this one's may not be real."]}, "run_times": {"this_property": ["r²SCAN relaxation in a fixed cell, 5 runs (5 atoms, 864 k-points, spin-polarised): from 7 s (1 step) to 41 s (3 steps) on 16 vCPUs, summing to 1.9 min."]}}